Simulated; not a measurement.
{"material": "amorphous SiO₂/largely crystalline HfO₂ with an oxide layer of V, at 10.9×10¹⁴ cations/cm²", "family": "thinner and thicker dipole layers between amorphous silica and largely crystalline hafnia", "design": {"dopant": "V", "codopant": null, "share": 50, "cations": 12}, "added_cations_1e14_per_cm2": {"V": 10.88}, "method": "Learned potentials made this structure. NEP89 quenched the two films, and PET-MAD relaxed them, and then, with every mass set to 25 u, melted the middle of the stack at 5000 K, held it at 3200 K for 4.5 ps, cooled it to 1400 K in 9 ps and then to 100 K, and relaxed it. r²SCAN at 500 eV (PAW, Γ point, dipole correction) then relaxed it for up to 12 steps, towards 0.12 eV/Å. Atoms tagged 0 stayed where the potentials put them, and those tagged 2 moved as one body. The undoped stacks' and crystalline oxides' values were calculated beforehand in the DFT code, with the same PAW files. A threshold shift is the vacuum step of a blank, which is the same stack with a layer of HfO₂, less this stack's. Each film's order is measured by the strongest Bragg peak of its outermost 12 cations, which is 1 in a perfect crystal. With only that many atoms, even a glass has a sizeable peak by chance. They are mostly atoms that are held during the melt, so either film can be less ordered nearer the layer. A cell counts only if a chain of bonds to oxygen joins the silica to the hafnia. By our own rule, a bond is within 1.25 times the sum of two covalent radii, or 3.1 Å for Ag, Cd, Hg, Tl, Pb, Bi and Po. This test wasn't applied to the blank's cells, or to those of the check against measurements. The blank's layer has as many cations as this one. What HSE06 adds to the blank is taken from a blank with eight.", "check_against_measurements": "At this dose the method failed its check. With La, Al and Y, mean shifts from the blank were 0.37 V off, where predicting no shift gives 0.29, though the three came out in the measured order. From the stack with no layer, which wasn't the check's zero, they were 0.20 V off. The measured values were interpolated or scaled from other doses, and the other elements and quantities are unchecked at this one. No measured shift was compared for V.", "limits": "There is no silicon channel, gate metal or fixed charge, and the layer was put at the interface by hand. The potentials have no explicit long-range electrostatics. PET-MAD's energies favour large dipoles more than r²SCAN's do, so it probably exaggerates differences between layers. The slab's free faces can set its gap. The melt's height is fixed by an assumed volume for each oxide, which the added thickness mostly repeats.", "zero_of_the_shifts": "The blank only adds HfO₂ to HfO₂, which should shift nothing, yet its vacuum step lies 0.41 ± 0.05 V from that of the stack with no layer, for an unknown cause. So the zero of these shifts is unsure by about that much, and those from the blank were mostly more negative than the measured ones.", "threshold_shift_of_all_cells_V": {"mean": -0.652, "standard_error": 0.079, "cells": 111, "mean_from_the_stack_with_no_layer": -0.259}, "r2SCAN": {"vacuum_step_hafnia_less_silica_eV": -2.208, "slab_gap_eV": 0.854, "highest_filled_state_shares": {"O": 0.94, "Si": 0.04, "Hf": 0.0, "V": 0.02}, "lowest_empty_state_shares": {"O": 0.26, "Si": 0.01, "Hf": 0.01, "V": 0.72}, "threshold_shift_V": 0.659, "largest_force_left_eV_per_angstrom": 0.114, "dopants": {"V": {"effective_coordination_number": 3.8, "oxygen_bond_angstrom": 1.722, "share_of_its_oxygens_on_Si": 0.12, "share_of_its_oxygens_on_Hf": 0.64}}, "strongest_Bragg_peak_of_the_outermost": {"Hf": 1.0, "Si": 0.48}, "fewest_bonds_to_cut_to_part_the_films": 5, "Si_O_Si_bridges": 45, "oxygens_on_one_Si": 7, "O_O_bonds": 0}, "structure_from_the_learned_potentials": {"cell_angstrom": [10.5, 10.5, 32.0], "elements": "O Si O Si O O O Si O O Si Si O O Si Si O Si O Si O O O O O O Si O O Si Si O Si O O O O O O O O O Si O Si Si Si Si O O O O O O O O Si Si O O O O Si Si O O Si O O O O Si O O Hf O Hf O O O O O O O Hf Hf O Hf O O O O O O O O O O O Hf O Hf O O O Hf Hf O Hf O Hf O O O O Hf O O O O O Hf Hf Hf O Hf O Hf O O O O O Hf Hf O Hf Hf Hf O Hf O Hf O O O O V O O V V V O O O V V O O V O O O O O V O O O O O V O V O O O V O O O O V O O", "tags": "100110101110011100010110001110011100100000011001011110001000101100111110121121111111111222122111222222212111222122212121222111112221211222211122111111111111111111111111111111111111111111", "positions_angstrom": [[9.101, 2.296, 16.125], [8.084, 5.656, 6.73], [2.458, 1.23, 7.926], [1.564, 2.26, 11.11], [4.011, 6.052, 10.055], [4.621, 7.228, 5.635], [2.418, 3.081, 9.977], [8.967, 0.831, 7.314], [3.982, 7.24, 12.357], [5.715, 8.128, 10.544], [3.467, 3.64, 12.714], [7.81, 8.662, 6.931], [7.625, 8.585, 8.564], [8.485, 6.953, 10.799], [3.092, 6.296, 11.386], [6.573, 9.166, 9.66], [8.011, 5.58, 8.358], [2.859, 3.557, 5.897], [8.404, 7.239, 6.403], [8.186, 7.029, 12.396], [5.014, 1.647, 7.372], [10.04, 0.309, 17.836], [0.223, 2.968, 11.46], [6.356, 9.006, 6.299], [0.539, 3.223, 8.094], [4.599, 8.04, 8.098], [6.014, 2.761, 11.301], [9.223, 4.508, 10.42], [6.592, 6.782, 12.622], [5.016, 5.669, 6.049], [3.93, 6.607, 8.524], [5.893, 2.298, 9.75], [1.23, 7.379, 9.358], [2.705, 5.012, 12.31], [9.648, 1.973, 6.365], [4.716, 5.544, 7.626], [1.37, 0.823, 10.391], [10.43, 6.488, 9.082], [6.643, 5.344, 5.965], [5.637, 10.237, 8.888], [2.336, 6.854, 8.282], [2.965, 3.714, 7.508], [6.07, 1.26, 8.519], [7.331, 10.046, 10.754], [5.457, 7.813, 12.117], [10.417, 3.417, 6.575], [4.815, 8.59, 6.569], [8.591, 0.319, 11.349], [9.85, 0.458, 8.608], [9.864, 9.883, 11.009], [8.396, 0.51, 12.936], [2.57, 2.326, 12.395], [1.76, 7.057, 10.873], [3.967, 4.629, 5.302], [7.546, 1.38, 7.872], [0.984, 8.976, 9.174], [8.466, 9.794, 13.986], [3.644, 0.997, 6.784], [3.87, 9.921, 6.354], [9.304, 4.615, 6.345], [4.807, 3.705, 11.837], [1.226, 3.705, 5.593], [9.014, 5.878, 9.65], [9.04, 3.233, 11.442], [8.76, 9.914, 6.526], [3.258, 1.998, 5.537], [0.293, 10.302, 9.752], [5.592, 9.186, 13.007], [7.343, 3.537, 11.671], [0.066, 4.618, 15.12], [4.35, 0.81, 14.599], [2.073, 2.758, 8.46], [7.284, 10.008, 15.062], [3.203, 9.043, 24.876], [3.847, 0.812, 19.044], [4.877, 7.707, 23.07], [1.45, 7.929, 25.162], [1.488, 7.357, 23.074], [4.814, 9.844, 19.928], [9.832, 2.064, 21.163], [5.442, 2.175, 19.258], [8.496, 2.53, 23.105], [4.886, 2.461, 22.972], [8.026, 2.322, 18.474], [3.327, 1.023, 22.606], [3.254, 6.409, 22.455], [10.458, 10.18, 21.8], [10.201, 0.016, 26.265], [8.45, 4.114, 26.691], [4.949, 4.113, 26.698], [7.126, 5.479, 20.387], [8.452, 1.308, 26.64], [1.453, 9.368, 26.689], [3.887, 7.486, 20.871], [6.413, 2.19, 16.122], [0.127, 4.394, 22.407], [10.2, 9.043, 24.876], [8.45, 9.365, 26.691], [4.95, 6.556, 26.641], [3.202, 5.263, 26.267], [10.198, 1.266, 24.68], [3.203, 0.012, 26.268], [1.448, 6.557, 26.634], [6.772, 2.943, 21.258], [1.447, 1.309, 26.637], [8.651, 3.83, 21.404], [0.025, 6.487, 19.247], [8.334, 5.365, 22.645], [6.701, 0.014, 26.267], [3.203, 3.794, 24.876], [8.449, 2.678, 25.165], [0.544, 8.268, 18.484], [6.697, 3.794, 24.877], [3.202, 1.266, 24.685], [4.951, 9.364, 26.694], [8.512, 9.167, 21.5], [6.695, 6.517, 24.685], [4.011, 4.6, 19.334], [6.698, 9.045, 24.875], [1.384, 1.765, 22.921], [10.2, 6.516, 24.681], [8.449, 7.929, 25.165], [6.699, 5.262, 26.269], [10.208, 6.476, 22.54], [5.249, 10.446, 22.52], [5.714, 0.096, 16.03], [9.832, 4.763, 20.056], [0.021, 0.859, 15.941], [1.454, 4.115, 26.691], [3.202, 6.517, 24.683], [4.954, 1.307, 26.643], [4.0, 1.082, 17.007], [8.452, 6.554, 26.635], [4.811, 3.591, 21.056], [6.686, 6.581, 22.431], [10.202, 3.792, 24.876], [4.951, 7.926, 25.166], [1.452, 2.678, 25.163], [10.202, 5.263, 26.264], [8.558, 7.811, 23.06], [6.801, 1.29, 22.567], [7.476, 0.394, 20.581], [4.95, 2.676, 25.168], [6.699, 1.268, 24.683], [5.15, 5.284, 22.188], [1.961, 0.252, 19.222], [3.423, 8.35, 18.222], [3.094, 4.863, 17.913], [5.039, 8.697, 16.177], [8.499, 8.442, 13.119], [7.673, 3.153, 16.585], [4.561, 7.604, 17.397], [6.936, 1.259, 19.124], [8.373, 0.048, 22.944], [9.216, 3.271, 13.184], [5.958, 7.128, 18.406], [0.949, 9.874, 18.133], [1.333, 4.314, 21.093], [6.948, 4.502, 17.807], [6.697, 8.259, 21.285], [4.687, 0.188, 12.888], [1.582, 5.541, 18.159], [9.079, 5.983, 13.234], [3.576, 1.892, 20.806], [1.514, 3.282, 19.89], [3.04, 3.422, 16.926], [9.22, 4.577, 14.264], [8.722, 1.772, 10.717], [5.725, 1.374, 12.167], [3.423, 10.318, 12.036], [3.935, 6.004, 16.888], [3.025, 9.661, 21.897], [10.154, 1.15, 22.543], [2.905, 4.367, 21.964], [7.181, 5.904, 18.718], [9.856, 9.991, 14.798], [1.412, 6.11, 20.86], [6.502, 0.119, 17.936], [4.547, 8.987, 21.419], [8.693, 6.546, 18.304], [7.778, 4.394, 15.391], [3.767, 3.392, 14.345], [9.706, 7.572, 20.84], [3.306, 2.232, 15.595], [1.557, 10.065, 16.583], [1.749, 1.838, 15.245]]}, "structure_after_r2SCAN": {"cell_angstrom": [10.5, 10.5, 32.0], "elements": "O Si O Si O O O Si O O Si Si O O Si Si O Si O Si O O O O O O Si O O Si Si O Si O O O O O O O O O Si O Si Si Si Si O O O O O O O O Si Si O O O O Si Si O O Si O O O O Si O O Hf O Hf O O O O O O O Hf Hf O Hf O O O O O O O O O O O Hf O Hf O O O Hf Hf O Hf O Hf O O O O Hf O O O O O Hf Hf Hf O Hf O Hf O O O O O Hf Hf O Hf Hf Hf O Hf O Hf O O O O V O O V V V O O O V V O O V O O O O O V O O O O O V O V O O O V O O O O V O O", "tags": "100110101110011100010110001110011100100000011001011110001000101100111110121121111111111222122111222222212111222122212121222111112221211222211122111111111111111111111111111111111111111111", "positions_angstrom": [[9.421, 2.1, 16.307], [8.084, 5.656, 6.73], [2.458, 1.23, 7.926], [1.519, 2.237, 11.117], [4.013, 6.042, 10.058], [4.621, 7.228, 5.635], [2.349, 3.09, 9.996], [8.967, 0.831, 7.314], [4.019, 7.263, 12.351], [5.738, 8.084, 10.526], [3.442, 3.62, 12.721], [7.81, 8.662, 6.931], [7.625, 8.585, 8.564], [8.508, 6.848, 10.826], [3.111, 6.311, 11.393], [6.57, 9.155, 9.65], [8.011, 5.58, 8.358], [2.859, 3.557, 5.897], [8.404, 7.239, 6.403], [8.235, 6.934, 12.418], [5.014, 1.647, 7.372], [10.25, -0.032, 17.863], [0.132, 2.828, 11.519], [6.356, 9.006, 6.299], [0.539, 3.223, 8.094], [4.599, 8.04, 8.098], [6.045, 2.808, 11.267], [9.346, 4.441, 10.329], [6.631, 6.756, 12.648], [5.016, 5.669, 6.049], [3.93, 6.607, 8.524], [5.84, 2.271, 9.76], [1.232, 7.378, 9.357], [2.745, 5.038, 12.358], [9.648, 1.973, 6.365], [4.716, 5.544, 7.626], [1.397, 0.79, 10.402], [10.43, 6.488, 9.082], [6.643, 5.344, 5.965], [5.637, 10.237, 8.888], [2.336, 6.854, 8.282], [2.965, 3.714, 7.508], [6.07, 1.26, 8.519], [7.319, 9.981, 10.795], [5.514, 7.786, 12.102], [10.417, 3.417, 6.575], [4.815, 8.59, 6.569], [8.569, 0.291, 11.36], [9.85, 0.458, 8.608], [9.862, 9.903, 10.993], [8.479, 0.414, 12.964], [2.476, 2.361, 12.432], [1.773, 7.063, 10.877], [3.967, 4.629, 5.302], [7.546, 1.38, 7.872], [0.984, 8.976, 9.174], [8.641, 9.685, 13.978], [3.644, 0.997, 6.784], [3.87, 9.921, 6.354], [9.304, 4.615, 6.345], [4.77, 3.631, 11.831], [1.226, 3.705, 5.593], [9.036, 5.837, 9.63], [8.983, 3.224, 11.372], [8.76, 9.914, 6.526], [3.258, 1.998, 5.537], [0.299, 10.304, 9.741], [5.712, 9.162, 12.989], [7.32, 3.728, 11.482], [0.313, 4.305, 14.793], [4.631, 0.762, 14.648], [2.073, 2.758, 8.46], [7.492, 9.852, 15.098], [3.43, 8.659, 24.914], [4.038, 0.516, 19.087], [5.099, 7.346, 23.104], [1.678, 7.544, 25.2], [1.713, 6.997, 23.116], [5.063, 9.562, 19.955], [10.076, 1.711, 21.197], [5.638, 1.893, 19.317], [8.731, 2.171, 23.131], [5.116, 2.104, 23.006], [8.261, 2.132, 18.622], [3.566, 0.645, 22.646], [3.477, 6.074, 22.48], [10.686, 9.826, 21.833], [10.429, -0.368, 26.302], [8.677, 3.729, 26.728], [5.176, 3.728, 26.736], [7.351, 5.248, 20.443], [8.68, 0.923, 26.677], [1.68, 8.983, 26.726], [4.168, 7.139, 20.876], [6.728, 2.019, 16.178], [0.371, 4.025, 22.446], [10.428, 8.659, 24.913], [8.677, 8.981, 26.728], [5.178, 6.172, 26.679], [3.43, 4.879, 26.304], [10.425, 0.882, 24.718], [3.43, -0.372, 26.305], [1.675, 6.173, 26.671], [7.01, 2.61, 21.284], [1.674, 0.924, 26.675], [8.896, 3.472, 21.441], [0.271, 6.191, 19.306], [8.567, 5.006, 22.669], [6.928, -0.37, 26.305], [3.431, 3.409, 24.914], [8.676, 2.293, 25.202], [0.805, 7.936, 18.48], [6.924, 3.41, 24.915], [3.43, 0.882, 24.722], [5.179, 8.98, 26.732], [8.734, 8.828, 21.556], [6.923, 6.133, 24.723], [4.253, 4.33, 19.392], [6.926, 8.661, 24.912], [1.615, 1.396, 22.969], [10.428, 6.131, 24.718], [8.677, 7.544, 25.202], [6.927, 4.878, 26.306], [10.435, 6.115, 22.578], [5.484, 10.098, 22.552], [5.956, -0.048, 16.105], [10.108, 4.441, 20.126], [0.268, 0.624, 16.004], [1.681, 3.731, 26.728], [3.429, 6.132, 24.721], [5.182, 0.923, 26.681], [4.23, 0.861, 17.07], [8.68, 6.17, 26.672], [5.021, 3.249, 21.111], [6.905, 6.239, 22.465], [10.429, 3.407, 24.913], [5.178, 7.542, 25.204], [1.68, 2.293, 25.201], [10.429, 4.879, 26.302], [8.781, 7.449, 23.086], [7.026, 0.947, 22.607], [7.7, 0.088, 20.634], [5.177, 2.292, 25.205], [6.927, 0.884, 24.721], [5.381, 4.93, 22.235], [2.157, -0.068, 19.267], [3.676, 8.187, 18.265], [3.386, 4.644, 17.959], [5.293, 8.531, 16.223], [8.639, 8.335, 13.118], [7.976, 2.952, 16.73], [4.821, 7.439, 17.441], [7.166, 1.028, 19.222], [8.595, -0.311, 22.993], [8.989, 3.188, 13.124], [6.217, 6.953, 18.446], [1.177, 9.559, 18.15], [1.54, 3.975, 21.097], [7.118, 4.269, 17.907], [6.906, 7.946, 21.342], [4.963, 0.239, 12.894], [1.844, 5.237, 18.231], [9.104, 5.876, 13.277], [3.778, 1.551, 20.861], [1.73, 2.908, 19.926], [3.352, 3.221, 16.963], [9.328, 4.422, 14.223], [8.556, 1.756, 10.733], [6.008, 1.46, 12.254], [3.682, 10.551, 12.012], [4.194, 5.832, 16.96], [3.275, 9.288, 21.931], [10.397, 0.794, 22.579], [3.12, 4.045, 21.975], [7.391, 5.68, 18.783], [10.055, 9.896, 14.756], [1.653, 5.794, 20.907], [6.789, -0.078, 17.985], [4.809, 8.65, 21.414], [8.938, 6.228, 18.364], [8.153, 4.262, 15.619], [3.828, 3.29, 14.338], [9.949, 7.25, 20.881], [3.553, 2.082, 15.588], [1.787, 9.797, 16.605], [2.002, 1.61, 15.329]]}, "notes_on_the_results": {"note": "This is one small cell. Its step scatters from cell to cell by 0.6 to 1.2 V, depending on the layer, so only the mean of many is a prediction. A state's shares are as the DFT code divides it among the atoms, and another division would give other shares. In 27 of the 111 cells in the mean, cutting 3 bonds or fewer would part the two films. The other 84 have a mean shift of −0.61 ± 0.08 V."}, "run_times": ["melt and quench of 2 cells with the learned potential PET-MAD, 64 runs (186 atoms): 2,496 to 8,073 s each on 4 vCPUs (AMD EPYC, Intel Xeon).", "r²SCAN relaxation, 127 runs (186 atoms): 136 to 1,476 s each on 16 vCPUs (AMD EPYC, Intel Xeon).", "HSE06 single point, 4 runs (186 atoms): 783 to 1,793 s each on 16 vCPUs (AMD EPYC, Intel Xeon)."]}